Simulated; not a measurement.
{"formula": "Rb3PuO4", "space_group": "P2/c", "property": "relaxed structure and formation energy", "method": {"name": "r²SCAN+U (U = 1 eV on Pu)", "program": "dft", "known_error": "On 18 oxides and halides of Np and Pu in our tests, each left out of the fit of its elements' energies, it missed measured formation enthalpies by 0.04 eV per atom on average, but, partly against estimated enthalpies, it put some halides 0.05 to 0.27 too low."}, "notes": ["A learned potential took the relaxation's first steps, and DFT finished it. No distortion of lower symmetry was looked for, except any that an order of spins or orbitals brings, so the crystal may be unstable against one.", "The values with spin–orbit coupling rest on a further run, with no atom moved and the spins started along c. All the others leave it out.", "The hull is built from a list of measured and predicted phases of these elements, in the same method. Most of those were relaxed by a learned potential and then loosely by DFT, which in a few left the potential's cell as it was.", "The energies of the metals with a U, and of O₂, F₂ and Cl₂, each have a shift that is fitted to measured formation enthalpies.", "The density takes Pu's mass number as 244.", "A label such as Rb1 counts that element's sites, in the structure's order.", "The formation energy is relative to bcc Rb, Pu's fitted energy and O₂'s fitted energy.", "Our list of phases has no other structure of this formula, so none was compared.", "The moments on plutonium are the spins alone, without the orbital moment, which opposes the spin and is usually as large or larger. The real moments on plutonium, and their order, may be quite different, or they may vanish.", "Plutonium has no stable isotope, so this crystal is radioactive.", "The formation energy isn't corrected for spin–orbit coupling.", "In our tests on NpO₂ and PuO₂, the gap in r²SCAN+U was 0.9 to 1.4 eV too narrow (against the measured gaps in McCleskey et al., J. Appl. Phys. 113, 013515, 2013).", "r²SCAN+U can choose the wrong magnetic order, or give one to a crystal that really has none."], "caution": "Some of these results are doubtful; see the notes after them.", "structure": {"cell": {"a": 6.882, "b": 7.762, "c": 6.31, "beta": 108.96}, "sites": [["Rb", "2e", 0, 0.1167, 0.25], ["Rb", "2e", 0, 0.6365, 0.25], ["Rb", "2f", 0.5, 0.3879, 0.25], ["Pu", "2f", 0.5, 0.8922, 0.25], ["O", "4g", 0.3006, 0.2954, 0.5764], ["O", "4g", 0.3274, 0.0841, 0.0126]], "relaxed_in": "r²SCAN+U (U = 1 eV on Pu)", "before_relaxation": {"source": "a calculated one from the Alexandria database", "space_group": "P2/c", "cell": {"a": 6.928, "b": 7.867, "c": 6.334, "beta": 108.63}, "sites": [["Rb", "2e", 0, 0.1173, 0.25], ["Rb", "2e", 0, 0.6426, 0.25], ["Rb", "2f", 0.5, 0.3874, 0.25], ["Pu", "2f", 0.5, 0.8941, 0.25], ["O", "4g", 0.3025, 0.2924, 0.5764], ["O", "4g", 0.328, 0.0833, 0.013]]}}, "values": {"formation_energy_eV_per_atom": -2.279, "energy_above_hull_meV_per_atom": 0, "band_gap_eV": 1.41, "gap_is_direct": false, "least_direct_gap_eV": 1.49, "density_g_per_cm3": 5.88, "volume_Å3_per_atom": 19.92, "magnetic_order": "ferromagnetic", "kind_of_order_is_decided_in_this_method": false, "net_moment_μB_per_formula_unit": 3.0, "band_gap_with_spin_orbit_eV": 1.44, "dimensions_of_bonding": 3, "is_polar": false, "nearest_neighbours_Å": {"Pu–O": 2.06, "Rb–O": 2.69}, "neighbours": {"Rb1": "6 O (2 at 2.77, 2 at 2.80 and 2 at 3.09 Å)", "Rb2": "6 O (2 at 2.69, 2 at 3.18 and 2 at 3.57 Å, the nearest two 157° apart)", "Rb3": "6 O (2 at 2.84, 2 at 2.85 and 2 at 2.91 Å)", "Pu": "6 O (2 at 2.06, 2 at 2.17 and 2 at 2.34 Å) [PuO₆ octahedron, uneven bonds, angles 75 to 98°]", "O1": "1 Pu at 2.06 Å and 5 Rb (4 at 2.69 to 2.91 and 1 at 3.57 Å)", "O2": "2 Pu at 2.17 and 2.34 Å (105° apart) and 4 Rb at 2.80 to 3.18 Å"}, "shortest_distances_of_other_pairs_Å": {"Pu–Pu": 3.57, "Rb–Rb": 3.6, "Rb–Pu": 3.83}, "lowest_mixture_of_other_formulas": [{"formula": "Rb5PuO6", "space_group": "C2/m", "share_of_atoms": 0.5, "formation_energy_eV_per_atom": -2.041, "structure_is_from": "Alexandria"}, {"formula": "Rb2PuO3", "space_group": "C2/m", "share_of_atoms": 0.5, "formation_energy_eV_per_atom": -2.512, "structure_is_by_analogy": true}], "energy_above_that_mixture_meV_per_atom": -2}, "notes_on_the_results": {"notes": ["Through its 6 O, Pu shares edges with 2 Pu. That count leaves out Rb.", "The relaxed crystal is itself among the listed phases, one from Alexandria.", "The magnetic order is undecided, since the lowest states are too close to rank with confidence.", "An order of the f orbitals shifts atoms by up to 0.01 Å, which is averaged out in the structure that is given.", "Occupations of the f shells' natural orbitals, out of 1 for each spin, with U = 1 eV on Pu: Pu, majority 0.99 × 2, 0.98, 0.39, 0.37, 0.20, 0.07 and minority 0.21 × 2, 0.13, 0.10, 0.06 × 2, 0.01. These 5f orbitals are found without spin–orbit coupling, which would mix them, so the real states are combinations of them.", "The electrons with a U may settle in several states, and this is the lowest that a search found in this cell. The orbitals with a U have less symmetry than the starting structure, and the atoms were free to follow.", "The band gap is indirect, from the zone-boundary point k = (0.5, 0, −0.5) to the zone-boundary point k = (0.5, 0, 0). Both edges of the gap belong to the majority spin. The least direct gap within one spin lies at a point near k = (0.34, 0, −0.32). Here k is in the reciprocal axes of the conventional cell."]}, "run_times": {"relaxation_and_ground_state": ["The learned potential PET-OMat, first guess at the structure, which DFT may not use (16 atoms): 11 s on 4 vCPUs (AMD EPYC).", "r²SCAN+U single point, 11 runs (16 atoms): from 29 s (24 k-points, light settings) to 2.2 min (24 k-points, spin-polarised, light settings) on 4 vCPUs (Intel Xeon), summing to 15 min.", "r²SCAN+U single point, 13 runs (spin-polarised): from 23 s (32 atoms, 12 k-points, light settings) to 63 s (16 atoms, 36 k-points) on 16 vCPUs, summing to 8.3 min.", "r²SCAN+U search for the lowest filling of the orbitals, 3 runs (16 atoms, 8 k-points, spin-polarised, light settings): 34 s to 4.0 min each on 4 vCPUs (Intel Xeon), summing to 7.4 min.", "r²SCAN+U relaxation, 5 runs (spin-polarised): from 40 s (16 atoms, 36 k-points, 2 steps) to 4.4 min (16 atoms, 36 k-points, 7 steps) on 16 vCPUs, summing to 14 min.", "r²SCAN+U single point with band energies, 4 runs (16 atoms, spin-polarised): from 42 s (24 k-points, bands at 21 k-points) to 3.4 min (120 k-points, bands at 140 k-points) on 16 vCPUs (Intel Xeon), summing to 7.3 min.", "r²SCAN+U+SOC single point with band energies (16 atoms, 24 k-points, bands at 21 k-points): 4.5 min on 16 vCPUs (Intel Xeon).", "Together these used 11 vCPU-hours."]}}